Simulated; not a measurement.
{"formula": "Sr4NbVO8", "space_group": "Cmmm", "property": "band gap", "method": {"name": "HSE06, without phonons or spin–orbit coupling", "program": "dft", "known_error": "In our tests on seven magnetic oxides of Ti or V, HSE06's gap was 0.9 to 2.2 eV wider than the measured one."}, "notes": ["Whether the gap is direct is judged in the zone of the magnetic cell, which is twice as large as the crystal's primitive cell and folds its bands.", "HSE06 can hold up moments and open a false gap in a compound that is really a metal, as many with one d electron or a mixed valence are.", "The remaining notes are on the crystal's structure and ground state.", "r²SCAN+U can choose the wrong magnetic order, or give one to a crystal that really has none."], "structure": {"cell": {"a": 5.606, "b": 12.609, "c": 5.566}, "sites": [["Sr", "4i", 0, 0.3563, 0], ["Sr", "4j", 0, 0.1474, 0.5], ["Nb", "2a", 0, 0, 0], ["V", "2c", 0.5, 0, 0.5], ["O", "4i", 0, 0.1607, 0], ["O", "4j", 0, 0.3401, 0.5], ["O", "8o", 0.248, 0, 0.248]], "relaxed_in": "r²SCAN+U (U = 1 eV on V)", "starting_structure": "a guess, made by putting other elements into another crystal's structure, and relaxing or resizing it with learned potentials"}, "values": {"band_gap_eV": 2.4, "gap_type": "indirect", "least_direct_gap_eV": 2.5, "sizes_of_the_largest_moments_within_atomic_spheres_μB": {"V": 1.47}}, "ground_state": {"method": "r²SCAN+U", "program": "dft", "energy_above_hull_meV_per_atom": 0, "band_gap_eV": 1.12, "magnetic_order": "antiferromagnetic"}, "run_times": {"this_property": ["HSE06 single point with band energies (28 atoms, 18 k-points, bands at 6 k-points, spin-polarised): 1.8 min on 16 vCPUs (AMD EPYC)."]}}